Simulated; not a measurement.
{"formula": "Nb7V", "space_group": "I4/mmm", "property": "electric field gradients and quadrupole couplings", "method": {"name": "r²SCAN", "program": "dft", "known_error": "In our tests on 74 crystals, none a known magnet or with a U, 83 quadrupole couplings lay typically 10% from the measured ones, but small ones can be far off, and in four salts with nearly degenerate d orbitals Fe's Mössbauer splittings were mostly 1.6 to 3 times too large."}, "notes": ["The gradients are for atoms at rest. Vzz is the tensor's principal value of largest size. A coupling is the size of eQVzz/h, for the isotope's tabulated quadrupole moment Q (Stone, IAEA, INDC(NDS)-0833, 2021). A site's number counts its element's sites in the structure's order.", "The remaining notes are on the crystal's structure and ground state.", "r²SCAN can give a metal moments that are too large, or that the real one lacks, and can choose the wrong order."], "caution": "Some of these results are doubtful; see the notes after them.", "values": {"sites": {"Nb1": {"Vzz_1e21_V_per_m2": 0.35, "asymmetry": 0.44, "Vzz_axis": "at right angles to c", "isotope": "93Nb", "quadrupole_coupling_size_MHz": 2.73, "highest_NQR_line_MHz": 0.447}, "Nb2": {"Vzz_1e21_V_per_m2": -0.87, "asymmetry": 0.79, "Vzz_axis": "at 54° to its shortest bond (to Nb)", "isotope": "93Nb", "quadrupole_coupling_size_MHz": 6.74, "highest_NQR_line_MHz": 1.07}, "Nb3": {"Vzz_1e21_V_per_m2": -0.51, "asymmetry": 0.42, "isotope": "93Nb", "quadrupole_coupling_size_MHz": 3.92, "highest_NQR_line_MHz": 0.644}, "V": {"Vzz_1e21_V_per_m2": 0.9, "asymmetry": 0.06, "isotope": "51V", "quadrupole_coupling_size_MHz": 1.14, "highest_NQR_line_MHz": 0.243}}}, "structure": {"cell": {"a": 4.638, "c": 13.101}, "sites": [["Nb", "2a", 0, 0, 0], ["Nb", "4e", 0, 0, 0.2502], ["Nb", "8g", 0, 0.5, 0.1233], ["V", "2b", 0, 0, 0.5]], "relaxed_in": "r²SCAN", "starting_structure": "a calculated one from the Alexandria database"}, "ground_state": {"method": "r²SCAN", "program": "dft", "energy_above_hull_meV_per_atom": 31, "magnetic_order": "antiferromagnetic"}, "notes_on_the_results": {"notes": ["At Nb1, a coarser mesh of k-points changes the gradient by 16%.", "At Nb2, a coarser mesh of k-points changes the gradient by 6%.", "At Nb3, a coarser mesh of k-points changes the gradient by 15%.", "By Löwdin's projections, Nb1's d orbitals hold 4.42 electrons, and dxy + dx²−y² − (dxz + dyz)/2 − dz² is −0.01, with z along the axis of Vzz; Nb2's d orbitals hold 4.38 electrons, and dxy + dx²−y² − (dxz + dyz)/2 − dz² is +0.01, with z along the axis of Vzz; Nb3's d orbitals hold 4.37 electrons, and dxy + dx²−y² − (dxz + dyz)/2 − dz² is −0.03, with z along the axis of Vzz. These counts move charge from anions to cations, so they compare only between sites with like neighbours, and to about 0.03 electron. A positive imbalance makes Vzz more positive, but uneven p orbitals, which aren't counted, often outweigh it.", "At V, a coarser mesh of k-points may change the gradient by up to a quarter, or by 0.04 × 10²¹ V/m² where it is small.", "The gradients are those of the magnetic state, whose order, uneven filling of the orbitals or slight distortion can give a site a gradient or an asymmetry that the structure's symmetry forbids. Where it makes a site's atoms differ, the largest is given. Vzz runs from −0.51 to −0.25 at Nb3. An NQR line leaves out the hyperfine field of that order, which would split it.", "The remaining notes are on the crystal's structure and ground state.", "In its magnetic order, a distortion strains the crystal by up to 0.3%, which is averaged out in the structure that is given."]}, "run_times": {"this_property": ["r²SCAN single point with electric field gradients, 2 runs (16 atoms, spin-polarised): 58 s (392 k-points) and 2.0 min (784 k-points) on 16 vCPUs (AMD EPYC).", "r²SCAN single point (16 atoms, 392 k-points, spin-polarised): 64 s on 16 vCPUs (AMD EPYC).", "Together these used 65 vCPU-minutes."]}}